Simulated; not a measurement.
{"series": "Capture at the levels of Zn_Si–v_Si in silicon", "what_changes": "the charge", "about": "These values are gathered from the members' own records, and the series may have further members that aren't given here. A pair of members is compared in the methods that have both. The methods disagree on it if two put it in opposite orders, each by more than any stated margin, and it's otherwise too close to tell if one is within that margin. Signs are counted likewise. A percentage is null where the mean size is within the margin. Agreement between methods doesn't show that they're right.", "quantities": [{"quantity": "the level above the valence band, in eV", "methods_and_checks": ["DFT, in supercells of 120 to 224 sites, with the screened hybrid HSE06, r²SCAN with 1/ε∞ of exact exchange (DD-r²SCAN), the middle-range hybrid HISS and plain r²SCAN. Each has its own band edges and its own curves, along the line between the two charges' minima. A small v is a vacancy. HSE06's levels passed their lab check, missing 55 measured ones, mostly in Si, Ge and GaN, by 0.13 eV on average (10% of the gap), while HISS's and r²SCAN's failed it. HSE06's differences within a host missed by 0.14 eV, nearly their own mean size, its only three in oxides were about 0.4 eV too shallow, and no gate oxide or silicon nitride was checked."], "members": [{"member": "(0/-1)", "note": "Its own record has further notes. In Zn_Si–v_Si(0), Zn has left its site. In Zn_Si–v_Si(-1), Zn has left its site.", "HSE06": 0.71, "DD-r²SCAN": 0.69, "r²SCAN": 0.51}, {"member": "(-1/-2)", "note": "Its own record has further notes. In Zn_Si–v_Si(-1), Zn has left its site. In Zn_Si–v_Si(-2), Zn has left its site. It's outside the gap in r²SCAN.", "HSE06": 0.96, "r²SCAN": 0.82}], "agreement": {"margin": 0.03, "all methods": {"on_each_member's_sign": {"disagree": 0}, "on_each_pair's_order": {"disagree": 0}}, "r²SCAN against HSE06": {"on_each_member's_sign": {"disagree": 0}, "on_each_pair's_order": {"disagree": 0}, "mean_difference": -0.17, "mean_absolute_difference_as_percent_of_the_mean_size": 20.4, "mean_absolute_difference_in_changes_between_members_as_percent_of_their_mean_size": 24.0}}}, {"quantity": "the mean of the two charges' relaxation energies, in eV", "methods_and_checks": ["DFT, in supercells of 120 to 224 sites, with the screened hybrid HSE06, r²SCAN with 1/ε∞ of exact exchange (DD-r²SCAN), the middle-range hybrid HISS and plain r²SCAN. Each has its own band edges and its own curves, along the line between the two charges' minima. A small v is a vacancy. These missed their lab check: 20 in HSE06, mostly in GaN, were too large by 0.17 eV on average (53% of their mean), as an offset and not a factor, though changes within a host were good to 28%."], "members": [{"member": "(0/-1)", "note": "Its own record has further notes. In Zn_Si–v_Si(0), Zn has left its site. In Zn_Si–v_Si(-1), Zn has left its site. r²SCAN's rests on an extended curve.", "HSE06": 0.04, "DD-r²SCAN": 0.04, "r²SCAN": 0.02}, {"member": "(-1/-2)", "note": "Its own record has further notes. In Zn_Si–v_Si(-1), Zn has left its site. In Zn_Si–v_Si(-2), Zn has left its site. r²SCAN's rests on an extended curve.", "HSE06": 0.04, "r²SCAN": 0.02}], "agreement": {"margin": 0.03, "all methods": {"on_each_member's_sign": {"agree": 0, "disagree": 0}, "on_each_pair's_order": {"agree": 0, "disagree": 0}}, "r²SCAN against HSE06": {"on_each_member's_sign": {"agree": 0, "disagree": 0}, "on_each_pair's_order": {"agree": 0, "disagree": 0}, "mean_difference": -0.02, "mean_absolute_difference_as_percent_of_the_mean_size": 50.0, "mean_absolute_difference_in_changes_between_members_as_percent_of_their_mean_size": null}}}, {"quantity": "the classical barrier to capturing an electron, in eV, where the level is in the gap and the curves give one under 2.5", "methods_and_checks": ["DFT, in supercells of 120 to 224 sites, with the screened hybrid HSE06, r²SCAN with 1/ε∞ of exact exchange (DD-r²SCAN), the middle-range hybrid HISS and plain r²SCAN. Each has its own band edges and its own curves, along the line between the two charges' minima. A small v is a vacancy. These missed their lab check: half of 16 in HSE06 were 0.12 to 2.3 eV where the measured activation energy is under 0.09, so a high one doesn't show that the real capture is slow."], "members": [{"member": "(0/-1)", "note": "Its own record has further notes. In Zn_Si–v_Si(0), Zn has left its site. In Zn_Si–v_Si(-1), Zn has left its site. HSE06's, DD-r²SCAN's and r²SCAN's rest on an extended curve."}, {"member": "(-1/-2)", "note": "Its own record has further notes. In Zn_Si–v_Si(-1), Zn has left its site. In Zn_Si–v_Si(-2), Zn has left its site."}]}]}